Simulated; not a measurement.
{"series": "Ta(CH3)2* + H* → Ta(CH3)* + CH4*, on the clean faces of conductors", "what_changes": "the face", "about": "These values are gathered from the members' own records, and the series may have further members that aren't given here. A pair of members is compared in the methods that have both. The methods disagree on it if two put it in opposite orders, each by more than any stated margin, and it's otherwise too close to tell if one is within that margin. Signs are counted likewise. A percentage is null where the mean size is within the margin. Agreement between methods doesn't show that they're right.", "quantities": [{"quantity": "the reaction's energy, in eV", "methods_and_checks": ["Plane-wave PAW DFT. rev-vdW-DF2 made the structures and vibrations, from starts that learned potentials proposed, and r²SCAN+rVV10, optB88-vdW and RPBE are single points on those structures. optB88-vdW is close kin to rev-vdW-DF2, so their agreement shows little, and RPBE has no dispersion, so it binds large fragments too weakly. A star marks what is adsorbed. Each fragment is alone in its cell on a clean face, where a film that grows is crowded and rough. Energies are electronic, with no zero-point energy unless they say so. Against 9 binding energies of H, O and small molecules on Ru, Rh and Ir, derived from measurements, the mean absolute error was 0.33 eV (29% of the mean size) in rev-vdW-DF2, 0.49 (43%) in r²SCAN+rVV10, 0.33 (29%) in optB88-vdW and 0.29 (25%) in RPBE. In rev-vdW-DF2, all of them were too strong. RPBE's error is mostly that of NH₃ and two alkanes, which it binds too weakly or not at all. In rev-vdW-DF2, 7 differences between them of over 0.2 eV (0.61 on average) were 25% off, and 100% had the right sign. So rev-vdW-DF2 missed our pass mark (0.2 eV and 25%, with differences under 50% off and 85% right in sign). Trends between faces are barely tested. No measured case had a halogen, a precursor or a large ligand, or was on Mo or a compound. In all 26 whole reactions that were checked against tabulated enthalpies (of metal halides, carbonyls and RuO₄), all four methods put the way from the gaseous precursor to the film too far uphill, by a mean 1.6 to 1.9 eV a molecule (47% to 57% of the mean size). Their spread doesn't show this error, and how it's shared among the steps is unknown."], "members": [{"member": "Al₃Ta(110)", "rev-vdW-DF2": 0.0, "r²SCAN+rVV10": 0.06, "optB88-vdW": 0.0, "RPBE": -0.2}, {"member": "TaSi₂(10-12)", "rev-vdW-DF2": -0.29, "r²SCAN+rVV10": -0.2, "optB88-vdW": -0.37}, {"member": "ε-TaN(10-11)", "rev-vdW-DF2": 0.97, "r²SCAN+rVV10": 1.02, "optB88-vdW": 0.94, "RPBE": 0.77}]}, {"quantity": "the barrier, as the rise from the reactants to the highest of them, the top and the products, in eV", "methods_and_checks": ["Plane-wave PAW DFT. rev-vdW-DF2 made the structures and vibrations, from starts that learned potentials proposed, and r²SCAN+rVV10, optB88-vdW and RPBE are single points on those structures. optB88-vdW is close kin to rev-vdW-DF2, so their agreement shows little, and RPBE has no dispersion, so it binds large fragments too weakly. A star marks what is adsorbed. Each fragment is alone in its cell on a clean face, where a film that grows is crowded and rough. Energies are electronic, with no zero-point energy unless they say so. Against 15 barriers of small molecules on Ru, Rh, Ir and NiAl, derived from measurements (three are those of functionals that match molecular beams, one of them RPBE), the mean absolute error was 0.41 eV (46% of the mean size) in rev-vdW-DF2, 0.50 (55%) in r²SCAN+rVV10, 0.35 (39%) in optB88-vdW and 0.16 (18%) in RPBE. On average rev-vdW-DF2 put the 7 from the gas 0.56 eV (77%) too low, the 5 splittings on the surface 0.29 eV (31%) too low and the 3 recombinations 0.28 eV (22%) too high. In rev-vdW-DF2, 29 differences between them of over 0.2 eV (0.87 on average) were 58% off, and 86% had the right sign. So rev-vdW-DF2 missed our pass mark (0.2 eV and 25%, with differences under 50% off and 85% right in sign). RPBE met it. Trends between faces are barely tested. No measured case had a halogen, a precursor or a large ligand, or was on Mo or a silicide. In all 26 whole reactions that were checked against tabulated enthalpies (of metal halides, carbonyls and RuO₄), all four methods put the way from the gaseous precursor to the film too far uphill, by a mean 1.6 to 1.9 eV a molecule (47% to 57% of the mean size). Their spread doesn't show this error, and how it's shared among the steps is unknown."], "members": [{"member": "Al₃Ta(110)", "note": "The minimum just before the top, with the reactants side by side, lies 0.17 eV below them apart, so the barrier from there is that much higher.", "r²SCAN+rVV10": 0.65, "optB88-vdW": 0.81, "RPBE": 0.7}, {"member": "TaSi₂(10-12)", "rev-vdW-DF2": 0.78, "r²SCAN+rVV10": 0.91, "optB88-vdW": 0.77, "RPBE": 0.67}, {"member": "ε-TaN(10-11)", "r²SCAN+rVV10": 1.99, "RPBE": 1.72}]}]}